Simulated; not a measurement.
{"formula": "Zn(OH)2", "space_group": "P2_12_12_1", "property": "effective masses", "method": {"name": "r²SCAN without spin–orbit coupling or phonons, as the bare bands' conductivity masses, averaged over each edge's carriers at 300 K", "program": "The DFT code and BoltzTraP2 26.3.1", "known_error": "We have no test on bands as narrow as its holes', whose masses depend strongly on the functional, and whose real carriers often hop as small polarons, while in our tests the electrons' masses of 12 semiconductors were 8% off HSE06's."}, "notes": ["A carrier's mass is the harmonic mean over directions.", "The distance to the next band is the least at one k-point, among the states within 0.1 eV of the edge.", "The remaining notes are on the crystal's structure and ground state.", "The gap in r²SCAN is typically 20 to 30% too narrow, by our tests."], "caution": "The crystal's structure or ground state is in some doubt; see the notes after the results.", "structure": {"cell": {"a": 4.834, "b": 5.075, "c": 8.533}, "sites": [["Zn", "4a", 0.0717, 0.1471, 0.1238], ["O", "4a", 0.1155, 0.6176, 0.5789], ["O", "4a", 0.1759, 0.8175, 0.2238], ["H", "4a", 0.0325, 0.1391, 0.8427], ["H", "4a", 0.2487, 0.68, 0.1537]], "relaxed_in": "r²SCAN", "starting_structure": "a measured one, of the deuterated compound, from the Crystallography Open Database"}, "values": {"electron_mass_mₑ": 0.44, "electron_masses_by_direction_mₑ": {"along b": 0.43, "along a": 0.44, "along c": 0.45}, "electron_density_of_states_mass_mₑ": 0.43, "effective_density_of_conduction_states_at_300_K_per_cm3": 7.2e+18, "conduction_bottom_at": "Γ", "distance_to_the_next_conduction_band_eV": 2.37, "hole_mass_mₑ": 3.5, "hole_masses_by_direction_mₑ": {"along b": 2.4, "along c": 3.2, "along a": 7.7}, "hole_density_of_states_mass_mₑ": 5.2, "effective_density_of_valence_states_at_300_K_per_cm3": 2.9e+20, "valence_top_at": "Γ", "distance_to_the_next_valence_band_eV": 0.0}, "ground_state": {"method": "r²SCAN", "program": "dft", "energy_above_hull_meV_per_atom": 0, "magnetic_order": "none"}, "notes_on_the_results": {"notes": ["The remaining notes are on the crystal's structure and ground state.", "Only estimates put some other structures of this formula higher, so one may still be lower. They rest partly on a stored DFT result in the DFT code's r²SCAN+rVV10, shifted by a fit to the scale of the DFT code's r²SCAN, and partly on structures that a learned potential relaxed, and DFT didn't."]}, "run_times": {"this_property": ["r²SCAN single point with band energies, 5 runs (20 atoms, 48 k-points): from 9 s (bands at 60 k-points) to 17 s (bands at 320 k-points) on 16 vCPUs (AMD EPYC), summing to 65 s.", "r²SCAN single point with band energies, 2 runs (20 atoms, 48 k-points): 8 s (bands at 1 k-point) and 11 s (bands at 13 k-points) on 4 vCPUs (AMD EPYC).", "BoltzTraP2, band interpolation and Boltzmann transport (20 atoms, 5 bands, 449 irreducible k-points): 17 s on 4 vCPUs (Intel Xeon).", "Together these used 20 vCPU-minutes."]}}